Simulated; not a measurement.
{"formula": "Ca3Ag3SbP2", "space_group": "P-62m", "property": "band gap", "method": {"name": "HSE06, without phonons or spin–orbit coupling, but for the values that name the coupling", "program": "dft", "known_error": "In our tests on 80 compounds of Cu or Ag, HSE06 missed the measured gap by 0.35 eV on average, and was usually too narrow."}, "notes": ["The change that spin–orbit coupling makes to the gap is from HSE06 made self-consistent with it.", "The remaining notes are on the crystal's structure and ground state.", "The ground state's two gaps alone don't show whether spin–orbit coupling has inverted the bands."], "caution": "Some of these results are doubtful; see the notes after them.", "values": {"band_gap_eV": 0.1, "gap_type": "direct", "valence_top_at": "Γ", "conduction_bottom_at": "Γ", "least_direct_gap_eV": 0.1, "band_gap_with_spin_orbit_eV": 0.08, "least_direct_gap_with_spin_orbit_eV": 0.08}, "structure": {"cell": {"a": 7.201, "c": 4.302}, "sites": [["Ca", "3f", 0.4303, 0, 0], ["Ag", "3g", 0.7342, 0, 0.5], ["Sb", "1a", 0, 0, 0], ["P", "2d", "1/3", "2/3", 0.5]], "relaxed_in": "r²SCAN", "starting_structure": "a calculated one from the Open Quantum Materials Database"}, "ground_state": {"method": "r²SCAN", "program": "dft", "energy_above_hull_meV_per_atom": 5, "band_gap_eV": 0.0, "band_gap_with_spin_orbit_eV": 0.07, "magnetic_order": "none"}, "notes_on_the_results": {"notes": ["In so narrow a gap the coupling may have inverted the bands, which this calculation doesn't check.", "The remaining notes are on the crystal's structure and ground state.", "The ground state's bands, in r²SCAN, touch or overlap only slightly, and that functional can close a real gap."]}, "run_times": {"this_property": ["HSE06 single point with band energies, 3 runs (9 atoms, 112 k-points): from 36 s (bands at 2 k-points) to 63 s (bands at 3 k-points) on 16 vCPUs (AMD EPYC), summing to 2.5 min.", "HSE06+SOC single point with band energies, 3 runs (9 atoms, 112 k-points): from 2.2 min (bands at 1 k-point) to 5.3 min (bands at 3 k-points) on 32 vCPUs (AMD EPYC), summing to 12 min.", "Together these used 6.9 vCPU-hours."]}}